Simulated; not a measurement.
{"material": "amorphous Sn₀.₉Mg₀.₁O₁.₉ on GaN", "family": "amorphous insulators on GaN and silicon carbide", "design": {"channel": "GaN", "host": "Sn", "guest": "Mg", "share": 0.1, "nitrogen": 0}, "what": "one periodic stack of amorphous Sn₀.₉Mg₀.₁O₁.₉ and GaN(0001), with two interfaces", "formula": "Ga120Mg4Sn36H18N120O85", "method": "Quenched from the melt with the learned potential PET-MAD, and partly relaxed in r²SCAN with the channel's inner planes held. The barriers use this stack's line-up, HSE06 edges for the channel, and dielectric-dependent PBE0 edges for the vibrating glass. The channel is two mirrored halves, whose backs are capped with hydrogen and face each other across a gap.", "check_against_measurements": {"summary": "Barriers for holes were compared with 18 photoemission values from three groups, mostly of simple oxides on GaN. A change of insulator within one group's values was 0.63 eV off, against 1.03 eV for predicting no change, but among the metal oxides alone it was hardly better than predicting no change. Barriers for electrons failed the same check (1.6 eV off, no better than no change), and oxynitrides, the interface's own dipole and the other properties are unchecked.", "properties": {"barrier for holes": {"bar": "missed, with an error in a change of 0.63 eV, where 0.5 was allowed and predicting no change gives 1.03", "least_change_taken_as_resolved": "0.65 eV"}}, "failed": {"barrier for electrons": "an error in a change of 1.63 eV, against a bar of 0.50 and 1.60 for predicting no change"}}, "known_limit": "Against 12 measured cases on GaN and SiC, ten of this method's conduction edges were within about 0.8 eV, as often high as low. MgO's was about 3 eV too low, and that of an oxide of Al and Ti 1.5 eV too high. So a change in the barrier for electrons between insulators was no better than predicting none.", "caveats": ["By our own rule, a cell is partly crystallised if its cations' strongest Bragg peak is over half a perfect crystal's. Glassy ones have 0.15 to 0.4 of it, and some lie between.", "The hybrid's gaps of these glasses can miss those of real films by about 2 eV either way. Silica's is 9.9 eV against a measured 8.9 (Afanas'ev and Stesmans, 2000), and MgO's barriers on GaN are 2.3 eV for holes and 0.1 for electrons, against a measured 1.2 and 2.8 (Supardan and colleagues, 2019)."], "quench_ps": 13.8, "partly_crystallised": false, "strongest_bragg_peak_of_the_cations": 0.302, "barriers_ev": {"electrons": -1.12, "holes": 1.136}, "r2scan_gap_at_one_k_point_ev": 1.627, "largest_force_left_ev_angstrom": 0.046, "structure_from_learned_potential": {"lattice_angstrom": [[9.567, 5.524, 0.0], [-9.567, 5.524, 0.0], [0.0, 0.0, 46.717]], "sites_fractional": [["Ga", 0.9985, 0.4984, 0.6016], ["Ga", 0.1701, 0.8353, 0.6024], ["Ga", 0.0043, 0.0019, 0.6018], ["Ga", 0.1705, 0.3327, 0.5986], ["Ga", 0.3316, 0.6636, 0.6001], ["Ga", 0.3355, 0.1663, 0.6016], ["Ga", 0.5037, 0.5014, 0.5998], ["Ga", 0.6657, 0.833, 0.6006], ["Ga", 0.5034, 0.0014, 0.6009], ["Ga", 0.6712, 0.3331, 0.6006], ["Ga", 0.8362, 0.6676, 0.5998], ["Ga", 0.8381, 0.1663, 0.5993], ["N", 0.1657, 0.666, 0.5876], ["N", 0.3378, 0.0009, 0.587], ["N", 0.1696, 0.1657, 0.5862], ["N", 0.3364, 0.5004, 0.5862], ["N", 0.4985, 0.8324, 0.5869], ["N", 0.5034, 0.3333, 0.5872], ["N", 0.6691, 0.6684, 0.5865], ["N", 0.8354, 0.9973, 0.587], ["N", 0.6705, 0.1664, 0.5868], ["N", 0.8338, 0.5, 0.5862], ["N", 0.0032, 0.8355, 0.5873], ["N", 0.0034, 0.3341, 0.5864], ["Ga", 0.1662, 0.6669, 0.5458], ["Ga", 0.3339, 0.0001, 0.5456], ["Ga", 0.1671, 0.166, 0.545], ["Ga", 0.3339, 0.5003, 0.5448], ["Ga", 0.4998, 0.8334, 0.5453], ["Ga", 0.5002, 0.333, 0.5455], ["Ga", 0.6672, 0.6671, 0.545], ["Ga", 0.834, 0.9992, 0.5453], ["Ga", 0.6668, 0.1665, 0.5451], ["Ga", 0.8334, 0.4999, 0.5451], ["Ga", 0.0009, 0.834, 0.5456], ["Ga", 0.0005, 0.334, 0.545], ["N", 0.0, 0.5, 0.5313], ["N", 0.1667, 0.8333, 0.5313], ["N", 0.0, 0.0, 0.5313], ["N", 0.1667, 0.3333, 0.5313], ["N", 0.3333, 0.6667, 0.5313], ["N", 0.3333, 0.1667, 0.5313], ["N", 0.5, 0.5, 0.5313], ["N", 0.6667, 0.8333, 0.5313], ["N", 0.5, 0.0, 0.5313], ["N", 0.6667, 0.3333, 0.5313], ["N", 0.8333, 0.6667, 0.5313], ["N", 0.8333, 0.1667, 0.5313], ["Ga", 0.0, 0.5, 0.4894], ["Ga", 0.1667, 0.8333, 0.4894], ["Ga", 0.0, 0.0, 0.4894], ["Ga", 0.1667, 0.3333, 0.4894], ["Ga", 0.3333, 0.6667, 0.4894], ["Ga", 0.3333, 0.1667, 0.4894], ["Ga", 0.5, 0.5, 0.4894], ["Ga", 0.6667, 0.8333, 0.4894], ["Ga", 0.5, 0.0, 0.4894], ["Ga", 0.6667, 0.3333, 0.4894], ["Ga", 0.8333, 0.6667, 0.4894], ["Ga", 0.8333, 0.1667, 0.4894], ["N", 0.1667, 0.6667, 0.4757], ["N", 0.3333, 1.0, 0.4757], ["N", 0.1667, 0.1667, 0.4757], ["N", 0.3333, 0.5, 0.4757], ["N", 0.5, 0.8333, 0.4757], ["N", 0.5, 0.3333, 0.4757], ["N", 0.6667, 0.6667, 0.4757], ["N", 0.8333, 1.0, 0.4757], ["N", 0.6667, 0.1667, 0.4757], ["N", 0.8333, 0.5, 0.4757], ["N", 0.0, 0.8333, 0.4757], ["N", 1.0, 0.3333, 0.4757], ["Ga", 0.1667, 0.6667, 0.4338], ["Ga", 0.3333, 1.0, 0.4338], ["Ga", 0.1667, 0.1667, 0.4338], ["Ga", 0.3333, 0.5, 0.4338], ["Ga", 0.5, 0.8333, 0.4338], ["Ga", 0.5, 0.3333, 0.4338], ["Ga", 0.6667, 0.6667, 0.4338], ["Ga", 0.8333, 1.0, 0.4338], ["Ga", 0.6667, 0.1667, 0.4338], ["Ga", 0.8333, 0.5, 0.4338], ["Ga", 0.0, 0.8333, 0.4338], ["Ga", 1.0, 0.3333, 0.4338], ["N", 0.0, 0.5, 0.4201], ["N", 0.1667, 0.8333, 0.4201], ["N", 0.0, 0.0, 0.4201], ["N", 0.1667, 0.3333, 0.4201], ["N", 0.3333, 0.6667, 0.4201], ["N", 0.3333, 0.1667, 0.4201], ["N", 0.5, 0.5, 0.4201], ["N", 0.6667, 0.8333, 0.4201], ["N", 0.5, 0.0, 0.4201], ["N", 0.6667, 0.3333, 0.4201], ["N", 0.8333, 0.6667, 0.4201], ["N", 0.8333, 0.1667, 0.4201], ["Ga", 0.0, 0.5, 0.3782], ["Ga", 0.1667, 0.8333, 0.3782], ["Ga", 0.0, 0.0, 0.3782], ["Ga", 0.1667, 0.3333, 0.3782], ["Ga", 0.3333, 0.6667, 0.3782], ["Ga", 0.3333, 0.1667, 0.3782], ["Ga", 0.5, 0.5, 0.3782], ["Ga", 0.6667, 0.8333, 0.3782], ["Ga", 0.5, 0.0, 0.3782], ["Ga", 0.6667, 0.3333, 0.3782], ["Ga", 0.8333, 0.6667, 0.3782], ["Ga", 0.8333, 0.1667, 0.3782], ["N", 0.1667, 0.6667, 0.3645], ["N", 0.3333, 1.0, 0.3645], ["N", 0.1667, 0.1667, 0.3645], ["N", 0.3333, 0.5, 0.3645], ["N", 0.5, 0.8333, 0.3645], ["N", 0.5, 0.3333, 0.3645], ["N", 0.6667, 0.6667, 0.3645], ["N", 0.8333, 1.0, 0.3645], ["N", 0.6667, 0.1667, 0.3645], ["N", 0.8333, 0.5, 0.3645], ["N", 0.0, 0.8333, 0.3645], ["N", 1.0, 0.3333, 0.3645], ["H", 0.3333, 1.0, 0.3427], ["H", 0.1667, 0.1667, 0.3427], ["H", 0.3333, 0.5, 0.3427], ["H", 0.5, 0.8333, 0.3427], ["H", 0.6667, 0.6667, 0.3427], ["H", 0.6667, 0.1667, 0.3427], ["H", 0.8333, 0.5, 0.3427], ["H", 0.0, 0.8333, 0.3427], ["H", 1.0, 0.3333, 0.3427], ["Ga", 0.9971, 0.4955, 0.001], ["Ga", 0.1657, 0.8314, 0.9988], ["Ga", 0.9961, 0.9956, 0.0011], ["Ga", 0.1623, 0.3262, 0.0012], ["Ga", 0.3287, 0.6589, 0.9992], ["Ga", 0.3321, 0.162, 0.9998], ["Ga", 0.4932, 0.494, 0.9974], ["Ga", 0.6643, 0.8314, 0.0005], ["Ga", 0.4953, 0.9964, 0.9998], ["Ga", 0.662, 0.3307, 0.0014], ["Ga", 0.831, 0.6663, 0.0016], ["Ga", 0.83, 0.1644, 0.9994], ["N", 0.1659, 0.6639, 0.0133], ["N", 0.331, 0.9967, 0.0143], ["N", 0.1648, 0.1609, 0.0139], ["N", 0.3296, 0.4943, 0.0134], ["N", 0.4957, 0.8281, 0.0131], ["N", 0.4954, 0.3319, 0.0138], ["N", 0.6596, 0.6611, 0.0129], ["N", 0.829, 0.9969, 0.0145], ["N", 0.6626, 0.1635, 0.0134], ["N", 0.8301, 0.4986, 0.0144], ["N", 0.9984, 0.8306, 0.0142], ["N", 0.9977, 0.3289, 0.0144], ["Ga", 0.1671, 0.6669, 0.055], ["Ga", 0.333, 0.9996, 0.0554], ["Ga", 0.1669, 0.1658, 0.0555], ["Ga", 0.3335, 0.4996, 0.0552], ["Ga", 0.4993, 0.8327, 0.0551], ["Ga", 0.4991, 0.3335, 0.0553], ["Ga", 0.6651, 0.6654, 0.0551], ["Ga", 0.8328, 0.9999, 0.0556], ["Ga", 0.6663, 0.166, 0.0552], ["Ga", 0.8332, 0.4999, 0.0558], ["Ga", 0.0006, 0.8333, 0.0556], ["Ga", 0.9996, 0.3326, 0.0557], ["N", 0.0, 0.5, 0.0693], ["N", 0.1667, 0.8333, 0.0693], ["N", 0.0, 0.0, 0.0693], ["N", 0.1667, 0.3333, 0.0693], ["N", 0.3333, 0.6667, 0.0693], ["N", 0.3333, 0.1667, 0.0693], ["N", 0.5, 0.5, 0.0693], ["N", 0.6667, 0.8333, 0.0693], ["N", 0.5, 0.0, 0.0693], ["N", 0.6667, 0.3333, 0.0693], ["N", 0.8333, 0.6667, 0.0693], ["N", 0.8333, 0.1667, 0.0693], ["Ga", 0.0, 0.5, 0.1112], ["Ga", 0.1667, 0.8333, 0.1112], ["Ga", 0.0, 0.0, 0.1112], ["Ga", 0.1667, 0.3333, 0.1112], ["Ga", 0.3333, 0.6667, 0.1112], ["Ga", 0.3333, 0.1667, 0.1112], ["Ga", 0.5, 0.5, 0.1112], ["Ga", 0.6667, 0.8333, 0.1112], ["Ga", 0.5, 0.0, 0.1112], ["Ga", 0.6667, 0.3333, 0.1112], ["Ga", 0.8333, 0.6667, 0.1112], ["Ga", 0.8333, 0.1667, 0.1112], ["N", 0.1667, 0.6667, 0.1249], ["N", 0.3333, 1.0, 0.1249], ["N", 0.1667, 0.1667, 0.1249], ["N", 0.3333, 0.5, 0.1249], ["N", 0.5, 0.8333, 0.1249], ["N", 0.5, 0.3333, 0.1249], ["N", 0.6667, 0.6667, 0.1249], ["N", 0.8333, 1.0, 0.1249], ["N", 0.6667, 0.1667, 0.1249], ["N", 0.8333, 0.5, 0.1249], ["N", 0.0, 0.8333, 0.1249], ["N", 1.0, 0.3333, 0.1249], ["Ga", 0.1667, 0.6667, 0.1668], ["Ga", 0.3333, 1.0, 0.1668], ["Ga", 0.1667, 0.1667, 0.1668], ["Ga", 0.3333, 0.5, 0.1668], ["Ga", 0.5, 0.8333, 0.1668], ["Ga", 0.5, 0.3333, 0.1668], ["Ga", 0.6667, 0.6667, 0.1668], ["Ga", 0.8333, 1.0, 0.1668], ["Ga", 0.6667, 0.1667, 0.1668], ["Ga", 0.8333, 0.5, 0.1668], ["Ga", 0.0, 0.8333, 0.1668], ["Ga", 1.0, 0.3333, 0.1668], ["N", 0.0, 0.5, 0.1805], ["N", 0.1667, 0.8333, 0.1805], ["N", 0.0, 0.0, 0.1805], ["N", 0.1667, 0.3333, 0.1805], ["N", 0.3333, 0.6667, 0.1805], ["N", 0.3333, 0.1667, 0.1805], ["N", 0.5, 0.5, 0.1805], ["N", 0.6667, 0.8333, 0.1805], ["N", 0.5, 0.0, 0.1805], ["N", 0.6667, 0.3333, 0.1805], ["N", 0.8333, 0.6667, 0.1805], ["N", 0.8333, 0.1667, 0.1805], ["Ga", 0.0, 0.5, 0.2224], ["Ga", 0.1667, 0.8333, 0.2224], ["Ga", 0.0, 0.0, 0.2224], ["Ga", 0.1667, 0.3333, 0.2224], ["Ga", 0.3333, 0.6667, 0.2224], ["Ga", 0.3333, 0.1667, 0.2224], ["Ga", 0.5, 0.5, 0.2224], ["Ga", 0.6667, 0.8333, 0.2224], ["Ga", 0.5, 0.0, 0.2224], ["Ga", 0.6667, 0.3333, 0.2224], ["Ga", 0.8333, 0.6667, 0.2224], ["Ga", 0.8333, 0.1667, 0.2224], ["N", 0.1667, 0.6667, 0.2361], ["N", 0.3333, 1.0, 0.2361], ["N", 0.1667, 0.1667, 0.2361], ["N", 0.3333, 0.5, 0.2361], ["N", 0.5, 0.8333, 0.2361], ["N", 0.5, 0.3333, 0.2361], ["N", 0.6667, 0.6667, 0.2361], ["N", 0.8333, 1.0, 0.2361], ["N", 0.6667, 0.1667, 0.2361], ["N", 0.8333, 0.5, 0.2361], ["N", 0.0, 0.8333, 0.2361], ["N", 1.0, 0.3333, 0.2361], ["H", 0.3333, 1.0, 0.2579], ["H", 0.1667, 0.1667, 0.2579], ["H", 0.3333, 0.5, 0.2579], ["H", 0.5, 0.8333, 0.2579], ["H", 0.6667, 0.6667, 0.2579], ["H", 0.6667, 0.1667, 0.2579], ["H", 0.8333, 0.5, 0.2579], ["H", 0.0, 0.8333, 0.2579], ["H", 1.0, 0.3333, 0.2579], ["Sn", 0.6778, 0.6791, 0.6646], ["O", 0.099, 0.2949, 0.7474], ["O", 0.8151, 0.4527, 0.8073], ["O", 0.5196, 0.327, 0.7305], ["Sn", 0.8405, 0.5005, 0.664], ["O", 0.9747, 0.7324, 0.7443], ["O", 0.0672, 0.1331, 0.7954], ["O", 0.4738, 0.9705, 0.9607], ["O", 0.1925, 0.6792, 0.8595], ["O", 0.0692, 0.3394, 0.9136], ["O", 0.3009, 0.9422, 0.8078], ["Sn", 0.19, 0.001, 0.6645], ["O", 0.1207, 0.6355, 0.8055], ["O", 0.968, 0.7515, 0.8577], ["Sn", 0.2849, 0.4542, 0.9324], ["O", 0.6905, 0.4549, 0.9124], ["Mg", 0.513, 0.3296, 0.6609], ["O", 0.1826, 0.3364, 0.6382], ["Sn", 0.3333, 0.4873, 0.6649], ["O", 0.4616, 0.4652, 0.9572], ["O", 0.8984, 0.2098, 0.6914], ["O", 0.2634, 0.8759, 0.7437], ["O", 0.6232, 0.213, 0.8242], ["Mg", 0.3365, 0.0457, 0.7707], ["O", 0.7605, 0.4711, 0.7521], ["Sn", 0.2957, 0.9789, 0.934], ["O", 0.4942, 0.6608, 0.6837], ["O", 0.8033, 0.8444, 0.688], ["O", 0.9761, 0.5891, 0.9093], ["O", 0.1628, 0.8372, 0.9605], ["Sn", 0.7103, 0.1484, 0.6667], ["O", 0.8491, 0.2735, 0.7444], ["Sn", 0.9267, 0.1664, 0.7696], ["O", 0.3333, 0.6502, 0.64], ["Sn", 0.4381, 0.0546, 0.8394], ["Sn", 0.3178, 0.2165, 0.714], ["O", 0.4174, 0.2539, 0.7927], ["O", 0.2347, 0.1313, 0.751], ["O", 0.7417, 0.0409, 0.7871], ["Sn", 0.8261, 0.5824, 0.8803], ["O", 0.0599, 0.8462, 0.695], ["O", 0.98, 0.5383, 0.697], ["O", 0.9565, 0.7451, 0.8021], ["Sn", 0.4986, 0.3234, 0.9344], ["O", 0.6561, 0.7849, 0.8022], ["O", 0.2584, 0.9634, 0.8616], ["Sn", 0.5749, 0.3722, 0.8204], ["O", 0.8761, 0.4288, 0.8665], ["O", 0.6838, 0.5418, 0.8487], ["O", 0.8517, 0.154, 0.6387], ["Sn", 0.023, 0.3908, 0.7188], ["O", 0.8511, 0.1481, 0.8448], ["Mg", 0.7036, 0.9541, 0.8301], ["O", 0.5538, 0.7812, 0.9035], ["O", 0.8178, 0.8776, 0.8463], ["Sn", 0.0563, 0.2201, 0.833], ["O", 0.674, 0.3201, 0.6406], ["Sn", 0.2295, 0.5553, 0.825], ["Sn", 0.0327, 0.1931, 0.665], ["Sn", 0.122, 0.7266, 0.7172], ["O", 0.098, 0.4046, 0.8529], ["O", 0.8239, 0.6554, 0.6392], ["O", 0.3593, 0.8576, 0.9114], ["O", 0.5062, 0.502, 0.6396], ["Sn", 0.9757, 0.1656, 0.9384], ["O", 0.0803, 0.5615, 0.7468], ["Sn", 0.6744, 0.2797, 0.7344], ["O", 0.273, 0.5791, 0.9019], ["O", 0.3479, 0.3361, 0.9089], ["O", 0.6415, 0.8133, 0.6398], ["O", 0.9803, 0.4835, 0.9626], ["Sn", 0.4733, 0.8167, 0.6639], ["O", 0.3915, 0.3666, 0.6858], ["Sn", 0.8372, 0.3119, 0.8299], ["O", 0.9705, 0.4751, 0.6397], ["Sn", 0.1304, 0.7964, 0.8322], ["O", 0.1577, 0.3049, 0.9614], ["O", 0.3589, 0.1586, 0.9609], ["O", 0.3447, 0.1681, 0.6405], ["O", 0.1534, 0.0074, 0.9112], ["O", 0.826, 0.1622, 0.9608], ["O", 0.691, 0.5215, 0.6841], ["Sn", 0.8226, 0.8352, 0.9374], ["O", 0.1595, 0.4042, 0.6892], ["Mg", 0.9507, 0.9251, 0.8783], ["O", 0.3147, 0.7846, 0.694], ["O", 0.6615, 0.3572, 0.9623], ["Sn", 0.6729, 0.8592, 0.7634], ["O", 0.1311, 0.121, 0.691], ["O", 0.8727, 0.977, 0.7463], ["O", 0.4356, 0.2367, 0.852], ["Sn", 0.8419, 0.5115, 0.9433], ["O", 0.3559, 0.077, 0.6943], ["O", 0.1074, 0.1232, 0.8622], ["Sn", 0.5897, 0.5071, 0.7529], ["O", 0.7032, 0.7077, 0.7428], ["O", 0.4987, 0.8145, 0.7459], ["Sn", 0.4865, 0.8224, 0.9388], ["Sn", 0.2804, 0.1506, 0.8827], ["O", 0.5245, 0.9421, 0.8512], ["O", 0.8821, 0.0055, 0.9114], ["Sn", 0.4421, 0.9299, 0.7237], ["Sn", 0.7753, 0.7179, 0.8214], ["O", 0.4393, 0.1516, 0.9089], ["O", 0.5369, 0.0005, 0.6404], ["O", 0.6329, 0.5404, 0.7955], ["O", 0.9726, 0.9948, 0.962], ["O", 0.658, 0.8242, 0.96], ["Sn", 0.9006, 0.8373, 0.7219], ["O", 0.414, 0.6571, 0.8424], ["O", 0.3461, 0.6398, 0.9592], ["O", 0.8321, 0.7453, 0.9024], ["O", 0.5269, 0.0982, 0.7497], ["O", 0.1832, 0.8507, 0.6408], ["Sn", 0.259, 0.2917, 0.7767], ["Sn", 0.0693, 0.494, 0.8884], ["O", 0.9792, 0.3189, 0.8016], ["O", 0.7012, 0.289, 0.6919], ["O", 0.2492, 0.3886, 0.8131], ["O", 0.8277, 0.6738, 0.9612], ["Sn", 0.9465, 0.5843, 0.7761], ["Sn", 0.404, 0.7653, 0.8761], ["O", 0.5938, 0.9788, 0.6925], ["O", 0.3907, 0.4557, 0.7532], ["O", 0.0325, 0.0302, 0.6411]]}, "structure_after_r2scan": {"lattice_angstrom": [[9.567, 5.524, 0.0], [-9.567, 5.524, 0.0], [0.0, 0.0, 46.717]], "sites_fractional": [["Ga", 0.9984, 0.5003, 0.6017], ["Ga", 0.1705, 0.8377, 0.6022], ["Ga", 0.0045, 0.004, 0.6016], ["Ga", 0.1708, 0.3348, 0.5987], ["Ga", 0.3321, 0.6662, 0.6001], ["Ga", 0.3357, 0.1682, 0.6011], ["Ga", 0.5041, 0.5038, 0.5996], ["Ga", 0.6661, 0.8349, 0.6003], ["Ga", 0.5037, 0.0033, 0.6006], ["Ga", 0.6714, 0.3346, 0.6004], ["Ga", 0.8366, 0.6696, 0.5996], ["Ga", 0.8382, 0.1676, 0.5991], ["N", 0.166, 0.6679, 0.5878], ["N", 0.3381, 0.0028, 0.587], ["N", 0.1699, 0.168, 0.5862], ["N", 0.3367, 0.5026, 0.5864], ["N", 0.4991, 0.8343, 0.5869], ["N", 0.504, 0.3355, 0.5873], ["N", 0.6695, 0.6704, 0.5865], ["N", 0.8357, 0.9991, 0.587], ["N", 0.671, 0.1683, 0.5868], ["N", 0.834, 0.5017, 0.5863], ["N", 0.0036, 0.8375, 0.5874], ["N", 0.0035, 0.336, 0.5867], ["Ga", 0.1661, 0.667, 0.5457], ["Ga", 0.3338, 0.0002, 0.5454], ["Ga", 0.1671, 0.1663, 0.5449], ["Ga", 0.3339, 0.5005, 0.5447], ["Ga", 0.4998, 0.8336, 0.5451], ["Ga", 0.5003, 0.3332, 0.5454], ["Ga", 0.6673, 0.6673, 0.5449], ["Ga", 0.8341, 0.9994, 0.5452], ["Ga", 0.6669, 0.1668, 0.545], ["Ga", 0.8335, 0.5001, 0.545], ["Ga", 0.001, 0.8343, 0.5455], ["Ga", 0.0005, 0.3343, 0.545], ["N", 0.0, 0.5, 0.5313], ["N", 0.1667, 0.8333, 0.5313], ["N", 0.0, 0.0, 0.5313], ["N", 0.1667, 0.3333, 0.5313], ["N", 0.3333, 0.6667, 0.5313], ["N", 0.3333, 0.1667, 0.5313], ["N", 0.5, 0.5, 0.5313], ["N", 0.6667, 0.8333, 0.5313], ["N", 0.5, 0.0, 0.5313], ["N", 0.6667, 0.3333, 0.5313], ["N", 0.8333, 0.6667, 0.5313], ["N", 0.8333, 0.1667, 0.5313], ["Ga", 0.0, 0.5, 0.4894], ["Ga", 0.1667, 0.8333, 0.4894], ["Ga", 0.0, 0.0, 0.4894], ["Ga", 0.1667, 0.3333, 0.4894], ["Ga", 0.3333, 0.6667, 0.4894], ["Ga", 0.3333, 0.1667, 0.4894], ["Ga", 0.5, 0.5, 0.4894], ["Ga", 0.6667, 0.8333, 0.4894], ["Ga", 0.5, 0.0, 0.4894], ["Ga", 0.6667, 0.3333, 0.4894], ["Ga", 0.8333, 0.6667, 0.4894], ["Ga", 0.8333, 0.1667, 0.4894], ["N", 0.1667, 0.6667, 0.4757], ["N", 0.3333, 1.0, 0.4757], ["N", 0.1667, 0.1667, 0.4757], ["N", 0.3333, 0.5, 0.4757], ["N", 0.5, 0.8333, 0.4757], ["N", 0.5, 0.3333, 0.4757], ["N", 0.6667, 0.6667, 0.4757], ["N", 0.8333, 1.0, 0.4757], ["N", 0.6667, 0.1667, 0.4757], ["N", 0.8333, 0.5, 0.4757], ["N", 0.0, 0.8333, 0.4757], ["N", 1.0, 0.3333, 0.4757], ["Ga", 0.1667, 0.6667, 0.4338], ["Ga", 0.3333, 1.0, 0.4338], ["Ga", 0.1667, 0.1667, 0.4338], ["Ga", 0.3333, 0.5, 0.4338], ["Ga", 0.5, 0.8333, 0.4338], ["Ga", 0.5, 0.3333, 0.4338], ["Ga", 0.6667, 0.6667, 0.4338], ["Ga", 0.8333, 1.0, 0.4338], ["Ga", 0.6667, 0.1667, 0.4338], ["Ga", 0.8333, 0.5, 0.4338], ["Ga", 0.0, 0.8333, 0.4338], ["Ga", 1.0, 0.3333, 0.4338], ["N", 0.0, 0.5, 0.4201], ["N", 0.1667, 0.8333, 0.4201], ["N", 0.0, 0.0, 0.4201], ["N", 0.1667, 0.3333, 0.4201], ["N", 0.3333, 0.6667, 0.4201], ["N", 0.3333, 0.1667, 0.4201], ["N", 0.5, 0.5, 0.4201], ["N", 0.6667, 0.8333, 0.4201], ["N", 0.5, 0.0, 0.4201], ["N", 0.6667, 0.3333, 0.4201], ["N", 0.8333, 0.6667, 0.4201], ["N", 0.8333, 0.1667, 0.4201], ["Ga", 0.0, 0.5, 0.3782], ["Ga", 0.1667, 0.8333, 0.3782], ["Ga", 0.0, 0.0, 0.3782], ["Ga", 0.1667, 0.3333, 0.3782], ["Ga", 0.3333, 0.6667, 0.3782], ["Ga", 0.3333, 0.1667, 0.3782], ["Ga", 0.5, 0.5, 0.3782], ["Ga", 0.6667, 0.8333, 0.3782], ["Ga", 0.5, 0.0, 0.3782], ["Ga", 0.6667, 0.3333, 0.3782], ["Ga", 0.8333, 0.6667, 0.3782], ["Ga", 0.8333, 0.1667, 0.3782], ["N", 0.1667, 0.6667, 0.3645], ["N", 0.3333, 1.0, 0.3645], ["N", 0.1667, 0.1667, 0.3645], ["N", 0.3333, 0.5, 0.3645], ["N", 0.5, 0.8333, 0.3645], ["N", 0.5, 0.3333, 0.3645], ["N", 0.6667, 0.6667, 0.3645], ["N", 0.8333, 1.0, 0.3645], ["N", 0.6667, 0.1667, 0.3645], ["N", 0.8333, 0.5, 0.3645], ["N", 0.0, 0.8333, 0.3645], ["N", 1.0, 0.3333, 0.3645], ["H", 0.3333, 1.0, 0.3427], ["H", 0.1667, 0.1667, 0.3427], ["H", 0.3333, 0.5, 0.3427], ["H", 0.5, 0.8333, 0.3427], ["H", 0.6667, 0.6667, 0.3427], ["H", 0.6667, 0.1667, 0.3427], ["H", 0.8333, 0.5, 0.3427], ["H", 0.0, 0.8333, 0.3427], ["H", 1.0, 0.3333, 0.3427], ["Ga", 0.998, 0.4976, 0.001], ["Ga", 0.1667, 0.834, 0.9987], ["Ga", 0.9971, 0.9979, 0.0011], ["Ga", 0.1633, 0.3283, 0.0012], ["Ga", 0.3297, 0.6612, 0.9994], ["Ga", 0.3334, 0.1643, 0.9999], ["Ga", 0.4943, 0.496, 0.9978], ["Ga", 0.6652, 0.8334, 0.0006], ["Ga", 0.4962, 0.9986, 0.0001], ["Ga", 0.6631, 0.3329, 0.0014], ["Ga", 0.8317, 0.6687, 0.0016], ["Ga", 0.8307, 0.1664, 0.9994], ["N", 0.1668, 0.6663, 0.0131], ["N", 0.3319, 0.9989, 0.0143], ["N", 0.166, 0.1631, 0.0137], ["N", 0.3306, 0.4964, 0.0133], ["N", 0.4967, 0.8301, 0.0131], ["N", 0.4966, 0.3339, 0.0138], ["N", 0.6605, 0.6632, 0.0129], ["N", 0.8299, 0.9989, 0.0144], ["N", 0.6637, 0.1658, 0.0134], ["N", 0.831, 0.5008, 0.0143], ["N", 0.9994, 0.8328, 0.0141], ["N", 0.9986, 0.3309, 0.0143], ["Ga", 0.1672, 0.6672, 0.0551], ["Ga", 0.333, 0.9998, 0.0555], ["Ga", 0.167, 0.166, 0.0556], ["Ga", 0.3334, 0.4997, 0.0553], ["Ga", 0.4994, 0.8329, 0.0553], ["Ga", 0.4992, 0.3337, 0.0554], ["Ga", 0.6652, 0.6657, 0.0552], ["Ga", 0.8329, 0.0001, 0.0557], ["Ga", 0.6664, 0.1663, 0.0553], ["Ga", 0.8332, 0.5002, 0.0559], ["Ga", 0.0007, 0.8335, 0.0556], ["Ga", 0.9997, 0.3328, 0.0557], ["N", 0.0, 0.5, 0.0693], ["N", 0.1667, 0.8333, 0.0693], ["N", 0.0, 0.0, 0.0693], ["N", 0.1667, 0.3333, 0.0693], ["N", 0.3333, 0.6667, 0.0693], ["N", 0.3333, 0.1667, 0.0693], ["N", 0.5, 0.5, 0.0693], ["N", 0.6667, 0.8333, 0.0693], ["N", 0.5, 0.0, 0.0693], ["N", 0.6667, 0.3333, 0.0693], ["N", 0.8333, 0.6667, 0.0693], ["N", 0.8333, 0.1667, 0.0693], ["Ga", 0.0, 0.5, 0.1112], ["Ga", 0.1667, 0.8333, 0.1112], ["Ga", 0.0, 0.0, 0.1112], ["Ga", 0.1667, 0.3333, 0.1112], ["Ga", 0.3333, 0.6667, 0.1112], ["Ga", 0.3333, 0.1667, 0.1112], ["Ga", 0.5, 0.5, 0.1112], ["Ga", 0.6667, 0.8333, 0.1112], ["Ga", 0.5, 0.0, 0.1112], ["Ga", 0.6667, 0.3333, 0.1112], ["Ga", 0.8333, 0.6667, 0.1112], ["Ga", 0.8333, 0.1667, 0.1112], ["N", 0.1667, 0.6667, 0.1249], ["N", 0.3333, 1.0, 0.1249], ["N", 0.1667, 0.1667, 0.1249], ["N", 0.3333, 0.5, 0.1249], ["N", 0.5, 0.8333, 0.1249], ["N", 0.5, 0.3333, 0.1249], ["N", 0.6667, 0.6667, 0.1249], ["N", 0.8333, 1.0, 0.1249], ["N", 0.6667, 0.1667, 0.1249], ["N", 0.8333, 0.5, 0.1249], ["N", 0.0, 0.8333, 0.1249], ["N", 1.0, 0.3333, 0.1249], ["Ga", 0.1667, 0.6667, 0.1668], ["Ga", 0.3333, 1.0, 0.1668], ["Ga", 0.1667, 0.1667, 0.1668], ["Ga", 0.3333, 0.5, 0.1668], ["Ga", 0.5, 0.8333, 0.1668], ["Ga", 0.5, 0.3333, 0.1668], ["Ga", 0.6667, 0.6667, 0.1668], ["Ga", 0.8333, 1.0, 0.1668], ["Ga", 0.6667, 0.1667, 0.1668], ["Ga", 0.8333, 0.5, 0.1668], ["Ga", 0.0, 0.8333, 0.1668], ["Ga", 1.0, 0.3333, 0.1668], ["N", 0.0, 0.5, 0.1805], ["N", 0.1667, 0.8333, 0.1805], ["N", 0.0, 0.0, 0.1805], ["N", 0.1667, 0.3333, 0.1805], ["N", 0.3333, 0.6667, 0.1805], ["N", 0.3333, 0.1667, 0.1805], ["N", 0.5, 0.5, 0.1805], ["N", 0.6667, 0.8333, 0.1805], ["N", 0.5, 0.0, 0.1805], ["N", 0.6667, 0.3333, 0.1805], ["N", 0.8333, 0.6667, 0.1805], ["N", 0.8333, 0.1667, 0.1805], ["Ga", 0.0, 0.5, 0.2224], ["Ga", 0.1667, 0.8333, 0.2224], ["Ga", 0.0, 0.0, 0.2224], ["Ga", 0.1667, 0.3333, 0.2224], ["Ga", 0.3333, 0.6667, 0.2224], ["Ga", 0.3333, 0.1667, 0.2224], ["Ga", 0.5, 0.5, 0.2224], ["Ga", 0.6667, 0.8333, 0.2224], ["Ga", 0.5, 0.0, 0.2224], ["Ga", 0.6667, 0.3333, 0.2224], ["Ga", 0.8333, 0.6667, 0.2224], ["Ga", 0.8333, 0.1667, 0.2224], ["N", 0.1667, 0.6667, 0.2361], ["N", 0.3333, 1.0, 0.2361], ["N", 0.1667, 0.1667, 0.2361], ["N", 0.3333, 0.5, 0.2361], ["N", 0.5, 0.8333, 0.2361], ["N", 0.5, 0.3333, 0.2361], ["N", 0.6667, 0.6667, 0.2361], ["N", 0.8333, 1.0, 0.2361], ["N", 0.6667, 0.1667, 0.2361], ["N", 0.8333, 0.5, 0.2361], ["N", 0.0, 0.8333, 0.2361], ["N", 1.0, 0.3333, 0.2361], ["H", 0.3333, 1.0, 0.2579], ["H", 0.1667, 0.1667, 0.2579], ["H", 0.3333, 0.5, 0.2579], ["H", 0.5, 0.8333, 0.2579], ["H", 0.6667, 0.6667, 0.2579], ["H", 0.6667, 0.1667, 0.2579], ["H", 0.8333, 0.5, 0.2579], ["H", 0.0, 0.8333, 0.2579], ["H", 1.0, 0.3333, 0.2579], ["Sn", 0.6795, 0.6852, 0.6644], ["O", 0.1041, 0.3069, 0.7475], ["O", 0.8194, 0.4603, 0.8065], ["O", 0.5223, 0.3367, 0.7306], ["Sn", 0.8425, 0.5082, 0.6643], ["O", 0.9794, 0.744, 0.7445], ["O", 0.0717, 0.1439, 0.7955], ["O", 0.4765, 0.9761, 0.9608], ["O", 0.1982, 0.6894, 0.86], ["O", 0.0703, 0.3463, 0.9136], ["O", 0.306, 0.9521, 0.808], ["Sn", 0.1909, 0.008, 0.6641], ["O", 0.1263, 0.6451, 0.8058], ["O", 0.9746, 0.7599, 0.8582], ["Sn", 0.2888, 0.4605, 0.9327], ["O", 0.6939, 0.4613, 0.9122], ["Mg", 0.5125, 0.3352, 0.6601], ["O", 0.1827, 0.3423, 0.6385], ["Sn", 0.3349, 0.4945, 0.6649], ["O", 0.4647, 0.4703, 0.9573], ["O", 0.9015, 0.2197, 0.6912], ["O", 0.268, 0.8857, 0.7439], ["O", 0.6273, 0.2236, 0.8244], ["Mg", 0.3403, 0.0554, 0.7707], ["O", 0.7649, 0.4828, 0.752], ["Sn", 0.2993, 0.9864, 0.934], ["O", 0.497, 0.6678, 0.6839], ["O", 0.8069, 0.8509, 0.6877], ["O", 0.9797, 0.5945, 0.9095], ["O", 0.166, 0.8438, 0.9603], ["Sn", 0.7103, 0.1582, 0.6661], ["O", 0.8527, 0.2838, 0.7444], ["Sn", 0.932, 0.1778, 0.7695], ["O", 0.3355, 0.6568, 0.6402], ["Sn", 0.4422, 0.0651, 0.8396], ["Sn", 0.32, 0.2231, 0.7137], ["O", 0.4215, 0.2642, 0.7929], ["O", 0.2395, 0.1424, 0.751], ["O", 0.7477, 0.0525, 0.7872], ["Sn", 0.8312, 0.5901, 0.8805], ["O", 0.0635, 0.8549, 0.6951], ["O", 0.9843, 0.5485, 0.6971], ["O", 0.9612, 0.7541, 0.8024], ["Sn", 0.5027, 0.33, 0.9345], ["O", 0.6625, 0.7962, 0.8023], ["O", 0.262, 0.974, 0.8616], ["Sn", 0.5783, 0.3821, 0.8205], ["O", 0.8838, 0.4396, 0.8658], ["O", 0.6898, 0.5509, 0.8487], ["O", 0.851, 0.1584, 0.6388], ["Sn", 0.0261, 0.4004, 0.7186], ["O", 0.8562, 0.1587, 0.8449], ["Mg", 0.7094, 0.9642, 0.8305], ["O", 0.5584, 0.7903, 0.9037], ["O", 0.8269, 0.8889, 0.8461], ["Sn", 0.0613, 0.2307, 0.8331], ["O", 0.6749, 0.3233, 0.6408], ["Sn", 0.2359, 0.5654, 0.825], ["Sn", 0.032, 0.1977, 0.6648], ["Sn", 0.1266, 0.7367, 0.7173], ["O", 0.1074, 0.4156, 0.8532], ["O", 0.8248, 0.6604, 0.6392], ["O", 0.3622, 0.8644, 0.9115], ["O", 0.5075, 0.508, 0.6396], ["Sn", 0.9782, 0.172, 0.9383], ["O", 0.0832, 0.571, 0.747], ["Sn", 0.6783, 0.291, 0.7345], ["O", 0.2784, 0.5852, 0.9019], ["O", 0.3522, 0.3447, 0.9088], ["O", 0.6434, 0.819, 0.6398], ["O", 0.9825, 0.4889, 0.9625], ["Sn", 0.4769, 0.824, 0.664], ["O", 0.3936, 0.3735, 0.6857], ["Sn", 0.8409, 0.3212, 0.8297], ["O", 0.9712, 0.4817, 0.64], ["Sn", 0.1355, 0.8049, 0.8325], ["O", 0.1601, 0.3104, 0.9612], ["O", 0.3622, 0.1647, 0.9608], ["O", 0.3448, 0.1733, 0.6401], ["O", 0.1578, 0.0165, 0.9111], ["O", 0.828, 0.1669, 0.9607], ["O", 0.6936, 0.5299, 0.6845], ["Sn", 0.825, 0.842, 0.9374], ["O", 0.1646, 0.4152, 0.6898], ["Mg", 0.9578, 0.9338, 0.8786], ["O", 0.319, 0.7929, 0.6943], ["O", 0.6647, 0.3618, 0.9621], ["Sn", 0.6791, 0.8711, 0.7635], ["O", 0.1319, 0.1281, 0.6911], ["O", 0.878, 0.9885, 0.746], ["O", 0.4401, 0.2482, 0.8522], ["Sn", 0.8447, 0.5181, 0.9434], ["O", 0.3582, 0.0842, 0.6939], ["O", 0.1133, 0.134, 0.8621], ["Sn", 0.5938, 0.5176, 0.7527], ["O", 0.7078, 0.7186, 0.7429], ["O", 0.5049, 0.8271, 0.7463], ["Sn", 0.4877, 0.8275, 0.9391], ["Sn", 0.2854, 0.1609, 0.8828], ["O", 0.5285, 0.9528, 0.8517], ["O", 0.8849, 0.0125, 0.9113], ["Sn", 0.4466, 0.9396, 0.7237], ["Sn", 0.7803, 0.7272, 0.8213], ["O", 0.4441, 0.1596, 0.9088], ["O", 0.5367, 0.0056, 0.6404], ["O", 0.6365, 0.55, 0.7955], ["O", 0.9747, 1.0, 0.9619], ["O", 0.6594, 0.8287, 0.9599], ["Sn", 0.9047, 0.8476, 0.7218], ["O", 0.4203, 0.6684, 0.8425], ["O", 0.3482, 0.6442, 0.9592], ["O", 0.8361, 0.7526, 0.9025], ["O", 0.5309, 0.1088, 0.7495], ["O", 0.1832, 0.8567, 0.6407], ["Sn", 0.2635, 0.3027, 0.7766], ["Sn", 0.0749, 0.5025, 0.8885], ["O", 0.9841, 0.3291, 0.8018], ["O", 0.7066, 0.2996, 0.6922], ["O", 0.2556, 0.3999, 0.813], ["O", 0.8299, 0.6795, 0.9611], ["Sn", 0.9509, 0.595, 0.7759], ["Sn", 0.409, 0.7747, 0.8764], ["O", 0.598, 0.9889, 0.6924], ["O", 0.3962, 0.4692, 0.754], ["O", 0.0326, 0.0354, 0.6411]]}, "definitions": "The barrier for holes is the channel's valence edge less the insulator's, and that for electrons is the insulator's conduction edge less the channel's. By our own rule, the glass's valence edge passes over one filled level for every 20 anions, which in oxides usually puts it 0.2 to 0.7 eV under the highest, and with nitrogen can put it further. Its conduction edge passes over up to as many empty levels that are spread over fewer than ten atoms.", "run_times": ["r²SCAN and HSE06 on the channel's crystal (4 atoms): 11 s on 16 vCPUs (Intel Xeon).", "melt, quench and vibrations of the glass with PET-MAD, 6 runs (113 atoms): 1,860 to 3,031 s each on 4 vCPUs (AMD EPYC).", "r²SCAN relaxation of the glass in the DFT code, 5 runs (113 atoms): 324 to 1,145 s each on 16 vCPUs (Intel Xeon).", "levels of the glass in the DFT code, once with HSE06 and twice with dielectric-dependent PBE0, 5 runs (113 atoms): 511 to 1,048 s each on 16 vCPUs (Intel Xeon).", "r²SCAN relaxation of the glass in the DFT code, with no result: 767 s on 16 vCPUs (Intel Xeon).", "melt and quench of the insulator on the channel with PET-MAD, 10 runs (293 atoms): 598 to 2,781 s each on 16 vCPUs (AMD EPYC, Intel Xeon).", "r²SCAN relaxation of the stack in the DFT code, 10 runs (383 atoms): 411 to 1,651 s each on 16 vCPUs (Intel Xeon)."]}